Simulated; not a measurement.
{"formula": "BaLaAgTe3", "space_group": "P2_1/m", "property": "band gap under pressure", "method": {"name": "r²SCAN+rVV10, from cells of slightly less and more volume with the shape and atoms relaxed, at 0 K", "program": "dft", "known_error": "In our tests of r²SCAN on nine mostly stiff crystals without moments, the gap's dE/d ln V was on average 1.0 eV from the measured one and its dE/dP 7 meV per GPa, though a soft crystal's error per GPa can be many times that."}, "notes": ["The slopes leave out spin–orbit coupling, which can change them.", "The remaining notes are on the crystal's structure and ground state.", "r²SCAN+rVV10 puts Cu's and Ag's filled d levels too high, so such a compound's gap is typically 0.6 to 1.1 eV too narrow, and can close.", "With spin–orbit coupling a gap in r²SCAN+rVV10 is usually too narrow, so it needn't be nearer the real one than the gap without."], "values": {"gap_slope_with_pressure_meV_per_GPa": -55.1, "gap_slope_with_log_volume_eV": 1.88, "least_direct_gap_slope_with_log_volume_eV": 1.15, "hydrostatic_bulk_modulus_GPa": 34.2}, "structure": {"cell": {"a": 9.492, "b": 4.59, "c": 10.099, "beta": 103.83}, "sites": [["Ag", "2e", 0.0801, 0.25, 0.0812], ["Ba", "2e", 0.1893, 0.25, 0.7418], ["La", "2e", 0.6763, 0.25, 0.6649], ["Te", "2e", 0.0978, 0.25, 0.3683], ["Te", "2e", 0.5616, 0.25, 0.3337], ["Te", "2e", 0.766, 0.25, 0.9876]], "relaxed_in": "r²SCAN+rVV10", "starting_structure": "a calculated one from the Alexandria database"}, "ground_state": {"method": "r²SCAN+rVV10", "program": "dft", "energy_above_hull_meV_per_atom": 24, "band_gap_eV": 1.02, "band_gap_with_spin_orbit_eV": 0.9, "magnetic_order": "none"}, "notes_on_the_results": {"notes": ["With 2% less and more volume (steps of 0.02 in ln V), and the shape and atoms relaxed, the pressure changes by +0.71 and −0.66 GPa, which is a bulk modulus of 34.2 GPa. Each 1% of volume changes a by 0.48%, b by 0.21% and c by 0.29%, and the angles too.", "The r²SCAN+rVV10 gap changes by −39 meV when squeezed and by +37 meV when stretched, so dE/d ln V is 1.88 eV and dE/dP is −55.1 meV per GPa.", "The least direct gap changes by −23 meV when squeezed and by +23 meV when stretched, so its dE/d ln V is 1.15 eV and its dE/dP is −33.7 meV per GPa.", "The remaining notes are on the crystal's structure and ground state.", "The crystal lies 24 meV per atom above another structure of this formula, one built by analogy with a form of BaYAgTe₃, in space group Cmcm."]}, "run_times": {"this_property": ["r²SCAN+rVV10 relaxation in a fixed cell, 9 runs (12 atoms, 90 k-points): from 12 s (1 step) to 30 s (5 steps) on 16 vCPUs (AMD EPYC), summing to 3.5 min.", "r²SCAN+rVV10 single point with band energies, 3 runs (12 atoms, bands at 33 k-points): from 9 s (24 k-points) to 10 s (30 k-points) on 16 vCPUs (AMD EPYC), summing to 29 s.", "Together these used 63 vCPU-minutes."]}}